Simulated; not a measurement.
{"material": "amorphous Lu₀.₉Al₀.₁O₁.₅ on GaP", "family": "amorphous insulators on silicon, germanium and other cubic channels", "design": {"channel": "GaP", "host": "Lu", "guest": "Al", "share": 0.1, "nitrogen": 0}, "what": "one periodic stack of amorphous Lu₀.₉Al₀.₁O₁.₅ and GaP(001), with two interfaces", "formula": "Al5Ga48Lu43O84P40", "method": "A stack is periodic, with two abrupt interfaces on GaP(001), and has no native oxide, interlayer, hydrogen or fixed charge. Both of the channel's faces end in Ga. The insulator has just enough extra anions to take the electrons of the faces' cut bonds. The insulator was melted and quenched between the faces by the learned potential PET-MAD, with every mass set to 25 u, under restraints that keep the channel whole, its back bonds free of anions, the anions apart and the film unpolarised. Then r²SCAN relaxed it for up to about eight steps at one k-point, with the channel's inner planes held, and lined up the two sides by the potentials at their atoms. The insulator's edges are medians over 6 cells of the glass alone, which PET-MAD quenched and r²SCAN relaxed. They are from PBE0 with 1/ε∞ of exact exchange, in one snapshot of PET-MAD's zero-point and 300 K vibrations. The channel's edges are HSE06's at r²SCAN's lattice, with the valence edge raised as spin–orbit coupling raises r²SCAN's. The code is our DFT code, but for the channel's lattice and spin–orbit shift and the glass's ε∞, which are VASP's.", "check_against_measurements": {"summary": "This method failed its check, against internal photoemission from one group on 12 channels and photoemission from seven groups on silicon. Between channels, a change in the insulator's conduction edge over the channel's valence edge was 0.68 eV off (root mean square), where 0.5 was allowed and predicting no change gives 0.70. A change of insulator was 0.69 eV off for electrons, against 0.64, and 0.87 for holes, against 0.92. Without silica, both were about twice as far off as predicting no change. Against internal photoemission, the conduction edges of insulators other than silica lay 0.5 eV too low on silicon, on average, and 0.5 eV too high on germanium. Barriers for holes were 0.7 eV too high on average, and Al₂O₃'s and HfO₂'s on silicon 0.9 to 2.3 eV too high. Nine of the alloy channels weren't compared, SiGe among them. The channel's gap, which the barrier for electrons subtracts, is unchecked, as are the density, the permittivity and the bonds.", "properties": {}}, "caveats": ["The potential feels no long-range field, and it sets where the ions near the interface end up, and so the interface's dipole. Melting eight pairs again in r²SCAN moved their mean barriers by up to 0.7 eV, and the standard errors leave that out.", "A stack has a gap if r²SCAN gives it over 0.3 eV at its one k-point. The others are averaged in, and the mean is unsound if they are the majority.", "By our own rule, a cell is partly crystallised if its cations' strongest Bragg peak is over half a perfect crystal's. Glassy ones have 0.15 to 0.4 of it, and some lie between.", "The hybrid's gaps of these glasses can miss those of real films by about 2 eV either way. Silica's is 9.9 eV against a measured 8.9 (Afanas'ev and Stesmans, 2000)."], "this_stack": {"electron_barrier_ev": 1.141, "hole_barrier_ev": 2.344, "r2scan_gap_at_one_k_point_ev": 2.087}, "mean_of_all_stacks": {"electron_barrier_ev": 1.493, "hole_barrier_ev": 1.993, "percent_with_a_gap": 100.0}, "partly_crystallised": false, "strongest_bragg_peak_of_the_cations": 0.489, "mean_atom_of_the_channel_faces": {"bonds_to_insulator_anions": 2.062, "bonds_to_insulator_cations": 0.0, "bonds_along_the_face": 0.0, "share_with_under_four_bonds": 0.0}, "largest_force_left_ev_angstrom": 0.067, "quench_ps": 13.8, "structure_from_learned_potential": {"lattice_angstrom": [[10.9, 0.0, 0.0], [0.0, 10.9, 0.0], [0.0, 0.0, 30.597]], "sites_fractional": [["Ga", 0.0008, 0.0189, 0.4416], ["Ga", 0.2335, 0.2235, 0.4427], ["Ga", 0.9919, 0.5013, 0.4473], ["Ga", 0.2117, 0.7045, 0.4393], ["Ga", 0.4916, 0.0025, 0.443], ["Ga", 0.7771, 0.2796, 0.4475], ["Ga", 0.509, 0.5305, 0.4677], ["Ga", 0.7549, 0.7315, 0.4481], ["P", 0.1209, 0.3717, 0.4032], ["P", 0.3708, 0.1206, 0.3974], ["P", 0.1187, 0.8696, 0.4028], ["P", 0.3799, 0.6163, 0.4055], ["P", 0.6181, 0.3832, 0.4088], ["P", 0.8761, 0.139, 0.3977], ["P", 0.6324, 0.8742, 0.4042], ["P", 0.8752, 0.6208, 0.3988], ["Ga", 0.0033, 0.2546, 0.3542], ["Ga", 0.247, 0.9937, 0.3556], ["Ga", 0.9969, 0.7484, 0.3552], ["Ga", 0.2509, 0.4968, 0.3579], ["Ga", 0.5037, 0.2542, 0.3587], ["Ga", 0.75, 0.0016, 0.357], ["Ga", 0.5013, 0.75, 0.3588], ["Ga", 0.7427, 0.494, 0.3577], ["P", 0.125, 0.125, 0.3117], ["P", 0.375, 0.375, 0.3117], ["P", 0.125, 0.625, 0.3117], ["P", 0.375, 0.875, 0.3117], ["P", 0.625, 0.125, 0.3117], ["P", 0.875, 0.375, 0.3117], ["P", 0.625, 0.625, 0.3117], ["P", 0.875, 0.875, 0.3117], ["Ga", 0.0, 0.0, 0.2672], ["Ga", 0.25, 0.25, 0.2672], ["Ga", 0.0, 0.5, 0.2672], ["Ga", 0.25, 0.75, 0.2672], ["Ga", 0.5, 0.0, 0.2672], ["Ga", 0.75, 0.25, 0.2672], ["Ga", 0.5, 0.5, 0.2672], ["Ga", 0.75, 0.75, 0.2672], ["P", 0.125, 0.375, 0.2226], ["P", 0.375, 0.125, 0.2226], ["P", 0.125, 0.875, 0.2226], ["P", 0.375, 0.625, 0.2226], ["P", 0.625, 0.375, 0.2226], ["P", 0.875, 0.125, 0.2226], ["P", 0.625, 0.875, 0.2226], ["P", 0.875, 0.625, 0.2226], ["Ga", 0.0, 0.25, 0.1781], ["Ga", 0.25, 0.0, 0.1781], ["Ga", 0.0, 0.75, 0.1781], ["Ga", 0.25, 0.5, 0.1781], ["Ga", 0.5, 0.25, 0.1781], ["Ga", 0.75, 0.0, 0.1781], ["Ga", 0.5, 0.75, 0.1781], ["Ga", 0.75, 0.5, 0.1781], ["P", 0.125, 0.125, 0.1336], ["P", 0.375, 0.375, 0.1336], ["P", 0.125, 0.625, 0.1336], ["P", 0.375, 0.875, 0.1336], ["P", 0.625, 0.125, 0.1336], ["P", 0.875, 0.375, 0.1336], ["P", 0.625, 0.625, 0.1336], ["P", 0.875, 0.875, 0.1336], ["Ga", 0.9968, 0.9979, 0.0879], ["Ga", 0.2492, 0.2516, 0.0908], ["Ga", 0.9972, 0.4992, 0.0871], ["Ga", 0.248, 0.7504, 0.0901], ["Ga", 0.4991, 0.0029, 0.0909], ["Ga", 0.7522, 0.2552, 0.0877], ["Ga", 0.4989, 0.5032, 0.0899], ["Ga", 0.7535, 0.7532, 0.0872], ["P", 0.1286, 0.3704, 0.0442], ["P", 0.3759, 0.1297, 0.0476], ["P", 0.1233, 0.8672, 0.0438], ["P", 0.3726, 0.6266, 0.0461], ["P", 0.6265, 0.3891, 0.0437], ["P", 0.8787, 0.1298, 0.0422], ["P", 0.6248, 0.8873, 0.0451], ["P", 0.8795, 0.6298, 0.0391], ["Ga", 0.0421, 0.2156, 0.9997], ["Ga", 0.2578, 0.9942, 0.0066], ["Ga", 0.0395, 0.7189, 0.9941], ["Ga", 0.2568, 0.4943, 0.0015], ["Ga", 0.4904, 0.2661, 0.0049], ["Ga", 0.7167, 0.0418, 0.0018], ["Ga", 0.4891, 0.7655, 0.0059], ["Ga", 0.7211, 0.5381, 0.9975], ["O", 0.1585, 0.1029, 0.974], ["O", 0.714, 0.5325, 0.7999], ["O", 0.6599, 0.3114, 0.7034], ["O", 0.7713, 0.2721, 0.7872], ["O", 0.2344, 0.5674, 0.5769], ["O", 0.8687, 0.4103, 0.478], ["O", 0.994, 0.536, 0.8681], ["Lu", 0.9468, 0.826, 0.5289], ["Lu", 0.6287, 0.1649, 0.7518], ["O", 0.5233, 0.797, 0.7091], ["Lu", 0.3945, 0.3957, 0.9044], ["O", 0.2563, 0.792, 0.8705], ["Al", 0.883, 0.9077, 0.7598], ["O", 0.9786, 0.0112, 0.7897], ["O", 0.7884, 0.0204, 0.733], ["O", 0.8988, 0.9721, 0.5694], ["Al", 0.004, 0.064, 0.5976], ["O", 0.3725, 0.3521, 0.5707], ["O", 0.5094, 0.7665, 0.8906], ["Lu", 0.134, 0.1693, 0.9031], ["Lu", 0.6302, 0.367, 0.8317], ["Lu", 0.9203, 0.1262, 0.6905], ["Lu", 0.4575, 0.5244, 0.579], ["Lu", 0.0426, 0.5059, 0.5957], ["O", 0.3767, 0.3792, 0.9743], ["O", 0.5567, 0.0252, 0.8005], ["O", 0.1439, 0.1063, 0.575], ["Lu", 0.9044, 0.3912, 0.9049], ["O", 0.1269, 0.5913, 0.4732], ["O", 0.4915, 0.0619, 0.7165], ["O", 0.3257, 0.2836, 0.4882], ["O", 0.7742, 0.7512, 0.8755], ["O", 0.5235, 0.2627, 0.8822], ["O", 0.1291, 0.1045, 0.4707], ["Lu", 0.7465, 0.3027, 0.6288], ["Lu", 0.503, 0.2406, 0.5293], ["Al", 0.3028, 0.501, 0.7555], ["Lu", 0.3881, 0.6588, 0.8459], ["Lu", 0.8882, 0.1527, 0.8293], ["O", 0.4511, 0.5449, 0.7413], ["O", 0.4961, 0.2719, 0.7894], ["O", 0.0091, 0.9855, 0.6489], ["Lu", 0.716, 0.0325, 0.5878], ["O", 0.4528, 0.6074, 0.6444], ["O", 0.1884, 0.7827, 0.6501], ["Lu", 0.9614, 0.7647, 0.6537], ["Lu", 0.2031, 0.754, 0.5802], ["O", 0.3994, 0.5975, 0.5119], ["Lu", 0.6445, 0.9479, 0.6828], ["O", 0.02, 0.0279, 0.8772], ["O", 0.6037, 0.1603, 0.9771], ["O", 0.0078, 0.2811, 0.9463], ["O", 0.2573, 0.8302, 0.7378], ["Lu", 0.1536, 0.4177, 0.8334], ["Lu", 0.6487, 0.6531, 0.6406], ["Al", 0.4134, 0.982, 0.6043], ["O", 0.2148, 0.5706, 0.7136], ["O", 0.563, 0.9465, 0.6199], ["O", 0.2929, 0.0518, 0.7881], ["O", 0.989, 0.5694, 0.6625], ["Lu", 0.12, 0.6668, 0.8971], ["O", 0.9158, 0.1998, 0.6034], ["O", 0.079, 0.3912, 0.5375], ["O", 0.688, 0.5629, 0.703], ["Lu", 0.3783, 0.9033, 0.9096], ["O", 0.7742, 0.7981, 0.7823], ["Lu", 0.1432, 0.9482, 0.8281], ["O", 0.5252, 0.516, 0.8708], ["O", 0.3969, 0.1005, 0.5649], ["O", 0.0039, 0.7806, 0.9395], ["Lu", 0.661, 0.1335, 0.908], ["O", 0.0027, 0.7113, 0.5852], ["Lu", 0.2472, 0.4534, 0.5168], ["O", 0.5999, 0.6568, 0.9767], ["Lu", 0.5159, 0.4287, 0.6846], ["Lu", 0.2725, 0.2311, 0.6156], ["Lu", 0.1741, 0.9588, 0.6864], ["O", 0.5212, 0.0125, 0.8855], ["O", 0.9688, 0.5449, 0.766], ["O", 0.364, 0.306, 0.6786], ["O", 0.7699, 0.2796, 0.8766], ["O", 0.8086, 0.1771, 0.4969], ["O", 0.6122, 0.4486, 0.6228], ["Lu", 0.7374, 0.5434, 0.5296], ["Lu", 0.8754, 0.6484, 0.8203], ["O", 0.1336, 0.1439, 0.7074], ["Lu", 0.5179, 0.7949, 0.5242], ["O", 0.4983, 0.7702, 0.8017], ["O", 0.3727, 0.8804, 0.9789], ["O", 0.0222, 0.2815, 0.855], ["O", 0.0409, 0.7667, 0.823], ["Lu", 0.6449, 0.6357, 0.9087], ["O", 0.8716, 0.9425, 0.4729], ["O", 0.8471, 0.4379, 0.5766], ["O", 0.6687, 0.9285, 0.527], ["O", 0.2688, 0.0402, 0.8787], ["O", 0.7682, 0.8034, 0.6556], ["O", 0.6545, 0.2115, 0.575], ["O", 0.2278, 0.3602, 0.7654], ["O", 0.7688, 0.0204, 0.8601], ["O", 0.9127, 0.3199, 0.6966], ["Lu", 0.1047, 0.6943, 0.7581], ["O", 0.5944, 0.1104, 0.4732], ["O", 0.271, 0.287, 0.8679], ["O", 0.7464, 0.1044, 0.6542], ["O", 0.2617, 0.5309, 0.8844], ["O", 0.9891, 0.8292, 0.7238], ["O", 0.3129, 0.0315, 0.6458], ["O", 0.617, 0.6589, 0.5698], ["Lu", 0.3406, 0.7051, 0.6874], ["O", 0.3731, 0.8506, 0.5726], ["Lu", 0.8012, 0.4287, 0.7396], ["Lu", 0.6145, 0.6695, 0.7557], ["Lu", 0.4282, 0.9219, 0.76], ["Lu", 0.3085, 0.1988, 0.7337], ["O", 0.1375, 0.8589, 0.5248], ["Lu", 0.2491, 0.0176, 0.5216], ["Lu", 0.8843, 0.9055, 0.9037], ["O", 0.1326, 0.3633, 0.6328], ["O", 0.5775, 0.429, 0.5148], ["Lu", 0.414, 0.1391, 0.8398], ["O", 0.6171, 0.6619, 0.4764], ["O", 0.8439, 0.6856, 0.4989], ["O", 0.4012, 0.9187, 0.4844], ["O", 0.7723, 0.9964, 0.9482], ["Al", 0.7354, 0.0317, 0.4886], ["Lu", 0.9224, 0.2876, 0.5393], ["O", 0.7682, 0.4994, 0.9409], ["Lu", 0.0831, 0.421, 0.694], ["O", 0.1525, 0.6021, 0.9696], ["O", 0.248, 0.5867, 0.8001], ["Lu", 0.6299, 0.8854, 0.8418]]}, "structure_after_r2scan": {"lattice_angstrom": [[10.9, 0.0, 0.0], [0.0, 10.9, 0.0], [0.0, 0.0, 30.597]], "sites_fractional": [["Ga", 0.0012, 0.0189, 0.439], ["Ga", 0.2349, 0.2206, 0.4416], ["Ga", 0.992, 0.4996, 0.4461], ["Ga", 0.2035, 0.7285, 0.4551], ["Ga", 0.4937, 0.9991, 0.4411], ["Ga", 0.7754, 0.2791, 0.4452], ["Ga", 0.5018, 0.5319, 0.4658], ["Ga", 0.7506, 0.728, 0.4461], ["P", 0.1214, 0.3698, 0.4026], ["P", 0.3716, 0.1185, 0.396], ["P", 0.1171, 0.8686, 0.4021], ["P", 0.3665, 0.6277, 0.4096], ["P", 0.6163, 0.3839, 0.4076], ["P", 0.8756, 0.1402, 0.396], ["P", 0.6334, 0.8723, 0.4025], ["P", 0.8752, 0.6196, 0.3977], ["Ga", 0.0045, 0.2554, 0.3535], ["Ga", 0.2451, 0.9914, 0.3557], ["Ga", 0.9977, 0.7485, 0.3552], ["Ga", 0.2521, 0.5014, 0.3599], ["Ga", 0.5037, 0.2542, 0.3582], ["Ga", 0.7503, 0.0011, 0.3564], ["Ga", 0.4961, 0.7464, 0.36], ["Ga", 0.7423, 0.4931, 0.3573], ["P", 0.125, 0.125, 0.3117], ["P", 0.375, 0.375, 0.3117], ["P", 0.125, 0.625, 0.3117], ["P", 0.375, 0.875, 0.3117], ["P", 0.625, 0.125, 0.3117], ["P", 0.875, 0.375, 0.3117], ["P", 0.625, 0.625, 0.3117], ["P", 0.875, 0.875, 0.3117], ["Ga", 0.0, 0.0, 0.2672], ["Ga", 0.25, 0.25, 0.2672], ["Ga", 0.0, 0.5, 0.2672], ["Ga", 0.25, 0.75, 0.2672], ["Ga", 0.5, 0.0, 0.2672], ["Ga", 0.75, 0.25, 0.2672], ["Ga", 0.5, 0.5, 0.2672], ["Ga", 0.75, 0.75, 0.2672], ["P", 0.125, 0.375, 0.2226], ["P", 0.375, 0.125, 0.2226], ["P", 0.125, 0.875, 0.2226], ["P", 0.375, 0.625, 0.2226], ["P", 0.625, 0.375, 0.2226], ["P", 0.875, 0.125, 0.2226], ["P", 0.625, 0.875, 0.2226], ["P", 0.875, 0.625, 0.2226], ["Ga", 0.0, 0.25, 0.1781], ["Ga", 0.25, 0.0, 0.1781], ["Ga", 0.0, 0.75, 0.1781], ["Ga", 0.25, 0.5, 0.1781], ["Ga", 0.5, 0.25, 0.1781], ["Ga", 0.75, 0.0, 0.1781], ["Ga", 0.5, 0.75, 0.1781], ["Ga", 0.75, 0.5, 0.1781], ["P", 0.125, 0.125, 0.1336], ["P", 0.375, 0.375, 0.1336], ["P", 0.125, 0.625, 0.1336], ["P", 0.375, 0.875, 0.1336], ["P", 0.625, 0.125, 0.1336], ["P", 0.875, 0.375, 0.1336], ["P", 0.625, 0.625, 0.1336], ["P", 0.875, 0.875, 0.1336], ["Ga", 0.997, 0.9972, 0.0878], ["Ga", 0.2497, 0.2503, 0.0905], ["Ga", 0.9977, 0.4978, 0.0869], ["Ga", 0.2485, 0.7494, 0.0898], ["Ga", 0.4999, 0.0016, 0.0906], ["Ga", 0.7532, 0.2539, 0.0876], ["Ga", 0.5, 0.5019, 0.0898], ["Ga", 0.7539, 0.7521, 0.0871], ["P", 0.1279, 0.3673, 0.0432], ["P", 0.3758, 0.1272, 0.0469], ["P", 0.1227, 0.8654, 0.0431], ["P", 0.373, 0.6244, 0.0456], ["P", 0.6266, 0.3867, 0.0433], ["P", 0.8792, 0.1282, 0.0413], ["P", 0.6251, 0.8852, 0.0445], ["P", 0.8785, 0.6269, 0.0386], ["Ga", 0.0434, 0.2117, 0.998], ["Ga", 0.2583, 0.9915, 0.0056], ["Ga", 0.0381, 0.7157, 0.9939], ["Ga", 0.2586, 0.4903, 0.0012], ["Ga", 0.4912, 0.2632, 0.0042], ["Ga", 0.7169, 0.0392, 0.0011], ["Ga", 0.4899, 0.7628, 0.005], ["Ga", 0.7199, 0.5348, 0.9965], ["O", 0.1588, 0.0982, 0.9717], ["O", 0.7073, 0.5152, 0.7983], ["O", 0.6516, 0.2944, 0.702], ["O", 0.7624, 0.2538, 0.7854], ["O", 0.2359, 0.5541, 0.5766], ["O", 0.866, 0.4088, 0.4758], ["O", 0.9873, 0.5236, 0.8666], ["Lu", 0.9548, 0.8141, 0.523], ["Lu", 0.6187, 0.1473, 0.7505], ["O", 0.5199, 0.7807, 0.7064], ["Lu", 0.3858, 0.3797, 0.9028], ["O", 0.2425, 0.7745, 0.8688], ["Al", 0.871, 0.8878, 0.7583], ["O", 0.9675, 0.0009, 0.7843], ["O", 0.7725, 0.9992, 0.7323], ["O", 0.9027, 0.9461, 0.5684], ["Al", 0.0008, 0.0476, 0.5956], ["O", 0.3726, 0.3425, 0.5688], ["O", 0.498, 0.751, 0.8889], ["Lu", 0.1251, 0.1539, 0.9005], ["Lu", 0.6208, 0.3505, 0.8301], ["Lu", 0.9181, 0.1053, 0.6952], ["Lu", 0.4576, 0.5138, 0.5771], ["Lu", 0.0415, 0.4966, 0.5932], ["O", 0.377, 0.3755, 0.9731], ["O", 0.5451, 0.0084, 0.7989], ["O", 0.1423, 0.0757, 0.5719], ["Lu", 0.8954, 0.3774, 0.9033], ["O", 0.1218, 0.5842, 0.4745], ["O", 0.4851, 0.0444, 0.7137], ["O", 0.3313, 0.2849, 0.4848], ["O", 0.7659, 0.7359, 0.8741], ["O", 0.5139, 0.2469, 0.8801], ["O", 0.1333, 0.0984, 0.469], ["Lu", 0.7483, 0.288, 0.628], ["Lu", 0.5059, 0.2354, 0.527], ["Al", 0.2944, 0.487, 0.7531], ["Lu", 0.3772, 0.643, 0.8442], ["Lu", 0.8787, 0.1366, 0.8279], ["O", 0.4429, 0.5287, 0.7383], ["O", 0.4866, 0.2561, 0.7877], ["O", 0.0053, 0.975, 0.6482], ["Lu", 0.7222, 0.0225, 0.5858], ["O", 0.4506, 0.5951, 0.6421], ["O", 0.1928, 0.7736, 0.6455], ["Lu", 0.9555, 0.758, 0.6493], ["Lu", 0.208, 0.7389, 0.5764], ["O", 0.3965, 0.5984, 0.5123], ["Lu", 0.6384, 0.9341, 0.6794], ["O", 0.009, 0.0128, 0.8736], ["O", 0.6032, 0.1566, 0.9759], ["O", 0.0053, 0.2729, 0.9442], ["O", 0.2486, 0.8169, 0.7337], ["Lu", 0.1439, 0.4039, 0.8312], ["Lu", 0.6467, 0.6377, 0.64], ["Al", 0.4119, 0.9798, 0.6007], ["O", 0.2076, 0.5552, 0.7106], ["O", 0.561, 0.9415, 0.6155], ["O", 0.2839, 0.0363, 0.7852], ["O", 0.9856, 0.5614, 0.659], ["Lu", 0.1138, 0.6487, 0.8988], ["O", 0.9084, 0.1801, 0.5959], ["O", 0.0827, 0.3777, 0.5358], ["O", 0.6836, 0.5467, 0.7023], ["Lu", 0.3668, 0.8877, 0.9082], ["O", 0.7634, 0.7794, 0.7814], ["Lu", 0.1323, 0.9324, 0.8245], ["O", 0.5158, 0.5005, 0.8687], ["O", 0.3942, 0.0955, 0.5602], ["O", 0.9985, 0.7713, 0.9385], ["Lu", 0.6509, 0.1192, 0.9069], ["O", 0.0103, 0.7035, 0.5803], ["Lu", 0.2465, 0.4475, 0.5142], ["O", 0.5998, 0.6538, 0.9753], ["Lu", 0.5101, 0.4122, 0.6822], ["Lu", 0.2695, 0.2243, 0.6129], ["Lu", 0.177, 0.9484, 0.6816], ["O", 0.5106, 0.9971, 0.8844], ["O", 0.9612, 0.5262, 0.7635], ["O", 0.3562, 0.2923, 0.6761], ["O", 0.7604, 0.2645, 0.8751], ["O", 0.8093, 0.1731, 0.4933], ["O", 0.6122, 0.4339, 0.6213], ["Lu", 0.7363, 0.5362, 0.5275], ["Lu", 0.8681, 0.6319, 0.8187], ["O", 0.1286, 0.1294, 0.7062], ["Lu", 0.5216, 0.7898, 0.5239], ["O", 0.4875, 0.7533, 0.7996], ["O", 0.3712, 0.876, 0.9777], ["O", 0.0118, 0.2676, 0.8527], ["O", 0.0276, 0.7565, 0.8156], ["Lu", 0.636, 0.6215, 0.9072], ["O", 0.8747, 0.9409, 0.4712], ["O", 0.848, 0.4304, 0.5743], ["O", 0.6698, 0.9248, 0.5241], ["O", 0.2577, 0.0228, 0.8756], ["O", 0.7633, 0.792, 0.6513], ["O", 0.654, 0.2004, 0.5732], ["O", 0.2186, 0.3469, 0.7632], ["O", 0.7581, 0.0045, 0.8585], ["O", 0.9047, 0.3022, 0.6938], ["Lu", 0.0932, 0.6797, 0.7537], ["O", 0.5947, 0.1077, 0.4713], ["O", 0.2611, 0.271, 0.8654], ["O", 0.751, 0.0897, 0.653], ["O", 0.2527, 0.5142, 0.8826], ["O", 0.974, 0.8117, 0.7204], ["O", 0.3114, 0.0304, 0.6418], ["O", 0.6175, 0.6499, 0.5687], ["Lu", 0.336, 0.6884, 0.6852], ["O", 0.3665, 0.8522, 0.5679], ["Lu", 0.7931, 0.4107, 0.7385], ["Lu", 0.6074, 0.6527, 0.7545], ["Lu", 0.4204, 0.9053, 0.7573], ["Lu", 0.3008, 0.1864, 0.7322], ["O", 0.1562, 0.8222, 0.5088], ["Lu", 0.2551, 0.0038, 0.5182], ["Lu", 0.8748, 0.8915, 0.9028], ["O", 0.124, 0.3492, 0.6305], ["O", 0.5741, 0.4271, 0.5122], ["Lu", 0.4042, 0.1217, 0.838], ["O", 0.6142, 0.6599, 0.4747], ["O", 0.8402, 0.6815, 0.4968], ["O", 0.4054, 0.9095, 0.4811], ["O", 0.7697, 0.9896, 0.9474], ["Al", 0.7359, 0.0283, 0.4862], ["Lu", 0.921, 0.2816, 0.5362], ["O", 0.7633, 0.4895, 0.9398], ["Lu", 0.0732, 0.4084, 0.6915], ["O", 0.1527, 0.5979, 0.9693], ["O", 0.2391, 0.5727, 0.7975], ["Lu", 0.6187, 0.8693, 0.8405]]}, "definitions": "The barrier for holes is the channel's valence edge less the insulator's, and that for electrons is the insulator's conduction edge less the channel's. By our own rule, the glass's valence edge passes over one filled level for every 20 anions, which in oxides usually puts it 0.2 to 0.7 eV under the highest, and with nitrogen can put it further. Its conduction edge passes over up to as many empty levels that are spread over fewer than ten atoms.", "run_times": ["r²SCAN and HSE06 on the channel's crystal in our DFT code (8 atoms): 15 s on 16 vCPUs (AMD EPYC).", "melt, quench and vibrations of the glass with PET-MAD, 6 runs (100 atoms): 1,459 to 2,030 s each on 4 vCPUs (AMD EPYC, Intel Xeon).", "r²SCAN relaxation of the glass in our DFT code, 6 runs (100 atoms): 178 to 624 s each on 16 vCPUs (AMD EPYC, Intel Xeon).", "levels of the glass in our DFT code, once with HSE06 and twice with dielectric-dependent PBE0, 6 runs (100 atoms): 453 to 827 s each on 16 vCPUs (AMD EPYC, Intel Xeon).", "melt and quench of the insulator on the channel with PET-MAD, 10 runs (220 atoms): 677 to 1,339 s each on 16 vCPUs (AMD EPYC, Intel Xeon).", "r²SCAN relaxation of the stack in our DFT code, 10 runs (220 atoms): 313 to 655 s each on 16 vCPUs (AMD EPYC, Intel Xeon)."]}